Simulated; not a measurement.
{"formula": "Ag2AlSbTe4", "space_group": "I-4", "property": "phonon spectrum", "method": {"name": "harmonic phonons by finite displacements in r²SCAN+rVV10", "program": "Our DFT code for the forces and phonopy 4.13 for the interpolation, with our own scripts for the force constants and sums", "known_error": "In our tests of r²SCAN, 11 of 136 crystals with a measured structure had an imaginary mode, and in 7 crystals whose lowest mode was at 20i to 73i cm⁻¹, VASP's lay within 9 cm⁻¹ of it."}, "notes": ["The force constants are from frozen waves at 4 distinct wavevectors, on a superlattice that is at least 12 Å across.", "The LO–TO splitting is from Born charges and ε∞ found by perturbation theory in our DFT code with r²SCAN.", "The optical frequencies at Γ are without the shift of the longitudinal modes.", "The zone's boundary is listed only where a wave doubles the cell.", "The dispersion's lines are in the reciprocal axes of the conventional cell, and run from Γ up to the wave that doubles the primitive cell. A point with * is interpolated, which is least sure for the lowest branches, and can make a real mode imaginary. At ζ = 0 the longitudinal modes have their shift for that direction.", "A negative frequency is an imaginary one.", "Wavevectors q are in the reciprocal axes of the conventional cell.", "The values leave out spin–orbit coupling.", "The remaining notes are on the crystal's structure and ground state.", "r²SCAN+rVV10 puts Cu's and Ag's filled d levels too high, so such a compound's gap is typically 0.6 to 1.1 eV too narrow, and can close.", "With spin–orbit coupling a gap in r²SCAN+rVV10 is usually too narrow, so it needn't be nearer the real one than the gap without."], "caution": "Some of these results are doubtful; see the notes after them.", "structure": {"cell": {"a": 6.465, "c": 12.782}, "sites": [["Ag", "2a", 0, 0, 0], ["Ag", "2c", 0, 0.5, 0.25], ["Al", "2b", 0, 0, 0.5], ["Sb", "2d", 0, 0.5, 0.75], ["Te", "8g", 0.2242, 0.2533, 0.3861]], "relaxed_in": "r²SCAN+rVV10", "starting_structure": "a calculated one from the Alexandria database"}, "values": {"has_imaginary_modes": true, "most_imaginary_frequency_cm-1": -24, "most_imaginary_at": "q = (0, 0, 1)", "highest_frequency_cm-1": 310, "optical_frequencies_at_gamma_cm-1": [16, 16, 41, 48, 48, 48, 107, 107, 115, 117, 118, 124, 124, 128, 133, 133, 136, 139, 284, 292, 292], "highest_longitudinal_frequency_at_gamma_cm-1": 300, "frequencies_at_zone_boundary_cm-1": {"q = (0, 0, 1)": [-24, -24, 22, 22, 27, 38, 42, 42, 73, 85, 102, 102, 120, 124, 128, 130, 130, 134, 136, 136, 149, 291, 291, 298], "q = (1/2, 0, 1/2)": [-13, 8, 27, 30, 38, 47, 50, 51, 78, 80, 95, 104, 113, 118, 119, 128, 129, 134, 136, 142, 146, 282, 293, 305], "q = (1/2, 1/2, 0)": [16, 18, 20, 25, 28, 30, 31, 55, 79, 90, 97, 103, 117, 119, 124, 128, 131, 133, 138, 142, 144, 288, 298, 310]}, "dispersion_cm-1": {"(ζ, 0, 0)": {"ζ = 0": [0, 0, 0, 16, 20, 41, 48, 48, 50, 107, 107, 115, 117, 118, 124, 126, 128, 133, 136, 139, 140, 284, 292, 300], "ζ = 1/4*": [-10, 14, 22, 25, 37, 40, 46, 51, 52, 98, 101, 114, 116, 120, 123, 125, 128, 132, 136, 141, 143, 282, 293, 303], "ζ = 1/2*": [-6, 17, 23, 30, 37, 47, 49, 51, 73, 83, 95, 105, 114, 116, 120, 126, 129, 134, 139, 142, 145, 282, 293, 305], "ζ = 3/4*": [7, 13, 20, 22, 31, 40, 46, 46, 74, 89, 96, 101, 118, 119, 123, 127, 132, 133, 138, 141, 147, 290, 292, 298], "ζ = 1": [-24, -24, 22, 22, 27, 38, 42, 42, 73, 85, 102, 102, 120, 124, 128, 130, 130, 134, 136, 136, 149, 291, 291, 298]}, "(ζ, ζ, 0)": {"ζ = 0": [0, 0, 0, 16, 20, 41, 48, 48, 50, 107, 107, 115, 117, 118, 124, 126, 128, 133, 136, 139, 140, 284, 292, 300], "ζ = 1/12*": [-6, 6, 16, 18, 24, 41, 47, 49, 51, 104, 106, 116, 117, 118, 125, 127, 128, 131, 136, 139, 142, 284, 293, 300], "ζ = 1/8*": [-4, 9, 16, 25, 27, 40, 46, 49, 51, 101, 105, 115, 117, 117, 126, 127, 127, 130, 136, 139, 143, 283, 294, 301], "ζ = 1/4*": [10, 15, 18, 28, 36, 42, 43, 52, 57, 90, 103, 110, 116, 120, 123, 127, 129, 131, 137, 140, 145, 283, 296, 304], "ζ = 3/8*": [14, 19, 20, 26, 32, 34, 36, 54, 73, 86, 102, 105, 117, 118, 124, 128, 130, 132, 137, 141, 145, 286, 297, 308], "ζ = 1/2": [16, 18, 20, 25, 28, 30, 31, 55, 79, 90, 97, 103, 117, 119, 124, 128, 131, 133, 138, 142, 144, 288, 298, 310]}, "(0, 0, ζ)": {"ζ = 0": [0, 0, 0, 16, 16, 42, 48, 48, 48, 107, 107, 115, 117, 119, 124, 124, 133, 133, 135, 139, 142, 292, 292, 298], "ζ = 1/4*": [-9, -9, 18, 18, 20, 41, 46, 47, 47, 106, 106, 114, 116, 119, 126, 126, 132, 133, 133, 139, 144, 292, 292, 298], "ζ = 1/2*": [-17, -17, 20, 20, 34, 38, 44, 44, 48, 104, 104, 107, 118, 120, 128, 128, 130, 134, 134, 137, 147, 292, 292, 298], "ζ = 3/4*": [-22, -22, 22, 22, 29, 39, 43, 43, 62, 95, 103, 103, 119, 122, 128, 130, 130, 135, 135, 135, 149, 291, 291, 298], "ζ = 1": [-24, -24, 22, 22, 27, 38, 42, 42, 73, 85, 102, 102, 120, 124, 128, 130, 130, 134, 136, 136, 149, 291, 291, 298]}}, "density_of_states": {"bin_width_cm-1": 20, "percent_of_modes": [7, 14, 11, 3, 7, 14, 22, 8, 0, 0, 0, 0, 0, 0, 9, 4], "percent_imaginary": 3.0}, "mean_frequency_cm-1": null, "zero_point_energy_meV_per_atom": null, "vibrational_entropy_J_per_K_mol_atoms": null, "isochoric_heat_capacity_J_per_K_mol_atoms": null}, "ground_state": {"method": "r²SCAN+rVV10", "program": "our DFT code", "energy_above_hull_meV_per_atom": 121, "magnetic_order": "none"}, "notes_on_the_results": {"notes": ["There are imaginary modes at 2 of the 4 wavevectors that were calculated. The lowest calculated mode is 24i cm⁻¹ at the zone-boundary point q = (0, 0, 1). It has 68% of its kinetic energy on Te and 21% on Ag, and moves the atoms mostly perpendicular to c. So the crystal would probably distort at 0 K, unless zero-point motion prevents it. Heat can make such a structure stable, which harmonic phonons can't show.", "The sums over the modes don't count as values, since they need every mode to be real. With every imaginary mode, which is 3.0% of all, taken as a real one of the same size, the sums over the zone give a mean frequency of 111 cm⁻¹, a zero-point energy of 20.6 meV per atom, and at 298 K an entropy of 49.6 and a heat capacity of 24.1 J/(K·mol of atoms). The lowest gap in the spectrum runs from 149 to 281 cm⁻¹."]}, "run_times": {"this_property": ["Our DFT code, r²SCAN+rVV10 single point (8 atoms, 256 k-points): 22 s on 4 vCPUs (AMD EPYC).", "Our DFT code, r²SCAN+rVV10 single point, 58 runs: from 18 s (8 atoms, 256 k-points) to 60 s (16 atoms, 128 k-points) on 16 vCPUs, summing to 36 min.", "Our DFT code, r²SCAN DFPT permittivity and Born charges with their ground state (8 atoms, 5×5×5 k-mesh, further k-points of its own for the field's response): 34 s on 16 vCPUs (AMD EPYC).", "phonopy, phonon spectrum and thermal properties from given force constants (8 atoms): 2 s on 4 vCPUs (AMD EPYC).", "phonopy, phonon density of states from given force constants (8 atoms): 2 s on 4 vCPUs (AMD EPYC).", "phonopy, phonon dispersion from given force constants (8 atoms): 1 s on 4 vCPUs (AMD EPYC).", "Together these used 9.8 vCPU-hours."]}}